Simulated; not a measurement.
{"formula": "CsTlCo2Br8", "space_group": "P-1", "property": "altermagnetism and spin splitting", "method": {"name": "r²SCAN+U+rVV10 (U = 2.3 eV on Co)", "program": "dft", "known_error": "Its classing of a given order agreed with a second analysis for all 137 antiferromagnets in our tests, so it is as sure as the calculated order and structure."}, "notes": ["These values belong to the calculated collinear order, which may well not be the real one, and another order would have others.", "The values leave out spin–orbit coupling.", "The remaining notes are on the crystal's structure and ground state.", "In our tests on five chlorides and bromides, the gap in r²SCAN with a U was up to 1.5 eV too narrow.", "r²SCAN+U+rVV10 can choose the wrong magnetic order, or give one to a crystal that really has none.", "With a U, an order of the d orbitals can distort a crystal far more than it really does."], "structure": {"cell": {"a": 6.858, "b": 6.975, "c": 10.481, "alpha": 71.64, "beta": 70.93, "gamma": 61.22}, "sites": [["Cs", "1a", 0, 0, 0], ["Tl", "1h", 0.5, 0.5, 0.5], ["Co", "2i", 0.2647, 0.2526, 0.23], ["Br", "2i", 0.0457, 0.437, 0.6919], ["Br", "2i", 0.1849, 0.9411, 0.3134], ["Br", "2i", 0.3324, 0.3376, 0.9921], ["Br", "2i", 0.4235, 0.837, 0.6839]], "relaxed_in": "r²SCAN+U+rVV10 (U = 2.3 eV on Co)", "starting_structure": "a calculated one from the Alexandria database"}, "values": {"is_altermagnet": false, "largest_spin_moment_within_a_sphere_μB": 2.78}, "ground_state": {"method": "r²SCAN+U+rVV10", "program": "dft", "energy_above_hull_meV_per_atom": 160, "magnetic_order": "antiferromagnetic"}, "notes_on_the_results": {"notes": ["In the calculated order, spins are parallel out to 5.97 Å, and opposed in all of the Co–Co pairs at 6.10 Å and in all at 6.58 Å. The real crystal's pattern can be another.", "It isn't an altermagnet, since a translation takes one spin's atoms to the other's, which makes the two spins' bands the same at every k-point. None of the orders that were searched is one.", "The remaining notes are on the crystal's structure and ground state.", "The crystal's relaxation began in space group R-3 with 12 atoms in the primitive cell, and didn't keep that symmetry."]}}